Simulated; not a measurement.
{"formula": "NbV4Fe5", "space_group": "P4/mmm", "property": "relaxed structure and formation energy", "method": {"name": "r²SCAN", "program": "dft", "known_error": "On magnetic metals in our tests, it missed measured formation enthalpies by 0.08 eV per atom and volumes by 2% on average. Its competing phases and elements may have used any of our builds. Put on one zero, their energies agreed within 0.13 meV per atom in nine of ten, but about one magnetic run in fifty ended in another state."}, "notes": ["A learned potential took the relaxation's first steps, and DFT finished it. No distortion of lower symmetry was looked for, except any that an order of spins or orbitals brings, so the crystal may be unstable against one.", "The hull is built from a list of measured and predicted phases of these elements, in the same method. Most of those were relaxed by a learned potential and then loosely by DFT, which in a few left the potential's cell as it was.", "In our tests the cohesive energies of 22 transition metals missed by 0.4 eV per atom on average, and a compound carries its elements' errors in proportion.", "The states at the Fermi level are averaged over about 0.1 eV.", "A label such as V1 counts that element's sites, in the structure's order.", "The formation energy is relative to bcc Nb, bcc V and ferromagnetic bcc Fe.", "Our list of phases has no other structure of this formula, so none was compared.", "r²SCAN puts the magnetic metals Cr, Fe and Co too low in energy beside many of their compounds, so one that has been made can seem unstable, most of all where that element is among its competing phases. In our tests, the formation energies of CoSb, Co₂P, Zr₂Co, HfCo₂, FeGe, FeSi and Cr₃Si lay about 0.1 to 0.2 eV per atom above measured ones, but those of Pt's alloys with Cr or Fe (CrPt₃, FePt, FePt₃ and Fe₃Pt) lay about as far below.", "r²SCAN can give a metal moments that are too large, or that the real one lacks, and can choose the wrong order."], "values": {"formation_energy_eV_per_atom": -0.031, "energy_above_hull_meV_per_atom": 79, "cohesive_energy_eV_per_atom": 4.87, "band_gap_eV": 0.0, "states_at_fermi_level_per_eV_per_atom": 0.77, "unenhanced_sommerfeld_coefficient_mJ_per_K2_per_mol_of_atoms": 1.82, "density_g_per_cm3": 7.33, "volume_Å3_per_atom": 13.04, "magnetic_order": "ferrimagnetic", "kind_of_order_is_decided_in_this_method": true, "net_moment_μB_per_formula_unit": 4.8, "dimensions_of_bonding": 3, "is_polar": false, "nearest_neighbours_Å": {"V–Fe": 2.49, "Nb–Fe": 2.71}, "neighbours": {"Nb": "8 Fe at 2.71 Å, 4 Nb at 2.94 Å and 2 V at 3.12 Å", "V1": "8 Fe (4 at 2.49 and 4 at 2.56 Å), 5 V (4 at 2.94 and 1 at 2.95 Å) and 1 Nb at 3.12 Å", "V2": "8 Fe (4 at 2.54 and 4 at 2.55 Å) and 6 V (5 at 2.94 and 1 at 2.95 Å)", "Fe1": "8 V at 2.55 Å and 6 Fe (2 at 2.93 and 4 at 2.94 Å)", "Fe2": "4 V at 2.49 Å, 4 Nb at 2.71 Å and 5 Fe (1 at 2.87 and 4 at 2.94 Å)", "Fe3": "8 V (4 at 2.54 and 4 at 2.56 Å) and 6 Fe (1 at 2.87, 1 at 2.93 and 4 at 2.94 Å)"}, "lowest_mixture_of_other_formulas": [{"formula": "VFe2", "space_group": "I4/mmm", "share_of_atoms": 0.7, "formation_energy_eV_per_atom": -0.127, "structure_is_by_analogy": true}, {"formula": "Nb2V3Fe", "space_group": "R-3m", "share_of_atoms": 0.2, "formation_energy_eV_per_atom": -0.073, "structure_is_from": "Alexandria"}, {"formula": "NbV2", "space_group": "P6_3/mmc", "share_of_atoms": 0.1, "formation_energy_eV_per_atom": -0.063, "structure_is_by_analogy": true}], "energy_above_that_mixture_meV_per_atom": 79}, "structure": {"cell": {"a": 2.941, "c": 15.07}, "sites": [["Nb", "1a", 0, 0, 0], ["V", "2g", 0, 0, 0.2068], ["V", "2g", 0, 0, 0.4023], ["Fe", "1d", 0.5, 0.5, 0.5], ["Fe", "2h", 0.5, 0.5, 0.1154], ["Fe", "2h", 0.5, 0.5, 0.3056]], "relaxed_in": "r²SCAN", "before_relaxation": {"source": "a calculated one from the Alexandria database", "space_group": "P4/mmm", "cell": {"a": 2.838, "c": 15.276}, "sites": [["Nb", "1a", 0, 0, 0], ["V", "2g", 0, 0, 0.2105], ["V", "2g", 0, 0, 0.4041], ["Fe", "1d", 0.5, 0.5, 0.5], ["Fe", "2h", 0.5, 0.5, 0.1276], ["Fe", "2h", 0.5, 0.5, 0.309]]}}, "run_times": {"relaxation_and_ground_state": ["The learned potential PET-OMat, first guess at the structure, which DFT may not use (10 atoms): 8 s on 4 vCPUs (AMD EPYC).", "r²SCAN single point, 3 runs (10 atoms, spin-polarised): from 29 s (64 k-points) to 2.2 min (392 k-points, light settings) on 4 vCPUs (AMD EPYC), summing to 4.2 min.", "r²SCAN relaxation, 3 runs (spin-polarised): from 20 s (10 atoms, 324 k-points, 7 steps) to 42 s (20 atoms, 243 k-points, 8 steps) on 16 vCPUs (AMD EPYC), summing to 1.7 min.", "r²SCAN single point, 80 runs (10 atoms): from 13 s (507 k-points, light settings) to 52 s (507 k-points, spin-polarised, light settings) on 4 vCPUs (AMD EPYC), summing to 51 min.", "r²SCAN single point, 10 runs (20 atoms, spin-polarised): from 14 s to 40 s (both of those: 196 k-points, light settings) on 16 vCPUs (AMD EPYC), summing to 3.6 min.", "r²SCAN single point with band energies (10 atoms, 676 k-points, bands at 169 k-points, spin-polarised): 17 s on 16 vCPUs (AMD EPYC).", "Together these used 5.2 vCPU-hours."]}}